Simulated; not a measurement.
{"formula": "Yb2CdO2(SO4)", "space_group": "P-1", "property": "orbital make-up of the electronic states", "method": {"name": "r²SCAN, with Löwdin's projections of the states", "program": "our DFT code", "known_error": "In our tests on 61 crystals, our DFT code and VASP agreed within 0.05 eV on a centre and 1 point on a share nine times in ten, but another choice of orbitals often changes a share by 10 to 60% of itself, and typically moves a centre by 0.1 eV, or by 0.3 for an early metal's d and 0.7 for a metal's p."}, "notes": ["Our DFT code projects the states on free atoms' orbitals, made orthogonal by Löwdin's method, and our own script averages over energy, so counts and shares are approximate.", "A shell's centre is the mean energy of the middle 80% of its filled states, over all its element's atoms, and its marks are the means around their 10% and 90% points. Its count includes its share of the bonds, so a formally empty shell has one too.", "In our tests against measurement (in arXiv:1505.05245 and arXiv:2007.11150), r²SCAN put the d states of Zn and Cd 1.6 to 3.2 eV too high.", "Energies are from the Fermi level, and states are counted down to −12 eV, or −17 for Cd 4d. A shell may have gaps between its marks, so its centre is a mean and needn't be a level. Weight in a distant band can pull a mark far out, and the centre too.", "Densities of states are of both spins, and are converged to about 5%, except beside narrow peaks and in dips. Those at the Fermi level are averaged over about 0.1 eV, so beside a steep edge they take in its tail.", "The rest of the states lies in shells that aren't named, such as most elements' outer s, or in no orbital, as between the atoms. Most metals' empty p shells aren't projected on, so their neighbours' counts and shares take in part of that weight.", "The d shell of Yb is wide enough to take in part of the neighbours' states, so its weight in the filled states and at the Fermi level can be too high.", "These states are calculated without spin–orbit coupling, which would split Yb 4f.", "The remaining notes are on the crystal's structure and ground state.", "r²SCAN binds trivalent Yb too weakly, by about 0.6 eV for each Yb atom beyond its usual error, and divalent YbCl₂ by 0.4, in our tests against measurement. It also puts Yb's filled 4f levels too high, which narrows the gap of a compound of divalent Yb or closes it.", "r²SCAN can give a metal moments that are too large, or that the real one lacks, and can choose the wrong order."], "caution": "Some of these results are doubtful; see the notes after them.", "structure": {"cell": {"a": 6.77, "b": 6.608, "c": 7.735, "alpha": 106.41, "beta": 116.66, "gamma": 90.99}, "sites": [["Yb", "2i", 0.1487, 0.2974, 0.0399], ["Yb", "2i", 0.3602, 0.7553, 0.5056], ["Cd", "2i", 0.4299, 0.7523, 0.0382], ["S", "2i", 0.1321, 0.2089, 0.4143], ["O", "2i", 0.012, 0.914, 0.8037], ["O", "2i", 0.0036, 0.2713, 0.5229], ["O", "2i", 0.1939, 0.6548, 0.1613], ["O", "2i", 0.2628, 0.3971, 0.4183], ["O", "2i", 0.3103, 0.0932, 0.5187], ["O", "2i", 0.4451, 0.1287, 0.1626]], "relaxed_in": "r²SCAN", "starting_structure": "a calculated one from the Open Quantum Materials Database"}, "values": {"filled_shells": {"Yb 5d": {"electrons_per_atom": 1.1, "centre_eV": -5.36, "lower_mark_eV": -9.6, "upper_mark_eV": -2.2}, "Yb 4f": {"electrons_per_atom": 13.5, "centre_eV": -1.04, "lower_mark_eV": -1.6, "upper_mark_eV": -0.5}, "Cd 4d": {"electrons_per_atom": 9.9, "centre_eV": -8.88, "lower_mark_eV": -9.0, "upper_mark_eV": -8.5}, "S 3p": {"electrons_per_atom": 1.2, "centre_eV": -10.88, "lower_mark_eV": -11.3, "upper_mark_eV": -9.0}, "O 2p": {"electrons_per_atom": 4.8, "centre_eV": -6.07, "lower_mark_eV": -10.1, "upper_mark_eV": -3.3}}, "states_at_the_fermi_level_per_eV_per_atom": 0.88, "mean_states_per_eV_per_atom_in_ranges_from_the_fermi_level": {"−1.5 to 0 eV": 1.73, "−0.3 to 0 eV": 0.33, "0 to 0.3 eV": 0.34, "0 to 1.5 eV": 0.11}, "shares_at_the_fermi_level_percent": {"Yb 4f": 95, "O 2p": 3, "Yb 5d": 1, "the rest": 1}, "states_at_the_fermi_level_per_eV_per_atom_of_its_element": {"Yb 5d": 0.039, "Yb 4f": 4.15, "Cd 4d": 0.003, "S 3p": 0.006, "O 2p": 0.044}}, "ground_state": {"method": "r²SCAN", "program": "our DFT code", "energy_above_hull_meV_per_atom": 215, "magnetic_order": "ferromagnetic", "kind_of_order_is_decided_in_this_method": false}, "notes_on_the_results": {"notes": ["What a shell has below the lowest energy that is counted, as in the 2s bands of N, O and F, is left out, so its count can be short. That limit may run through a band here, so the marks and centres of S 3p and O 2p may depend on it.", "Within 1.5 eV of the Fermi level the density of states, per eV and atom and averaged over about 0.1 eV, is highest (3.73) at −1.25 eV. It stays above half of that from −1.43 to −0.98 eV. Unaveraged, it is under 0.002, as in a gap or a very light band, from about +0.13 to +0.88 eV.", "The remaining notes are on the crystal's structure and ground state.", "The crystal's relaxation moved far from the starting structure.", "The magnetic order is undecided, since the lowest states are too close to rank with confidence.", "With an open 4f shell on Yb, the crystal may really have a gap: in our tests r²SCAN left none in NaYbS₂, to which HSE06 gave 2.2 eV."]}, "run_times": {"this_property": ["Our DFT code, r²SCAN single point with density of states (20 atoms, 6×6×6 k-mesh, 1,210-point k-mesh for the density of states, spin-polarised): 8.2 min on 32 vCPUs (Intel Xeon)."]}}